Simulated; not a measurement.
{"formula": "CaMgIr", "space_group": "Pnma", "property": "orbital make-up of the electronic states", "method": {"name": "r²SCAN, with Löwdin's projections of the states", "program": "our DFT code", "known_error": "In our tests on 61 crystals, our DFT code and VASP agreed within 0.05 eV on a centre and 1 point on a share nine times in ten, but another choice of orbitals often changes a share by 10 to 60% of itself, and typically moves a centre by 0.1 eV, or by 0.3 for an early metal's d and 0.7 for a metal's p."}, "notes": ["Our DFT code projects the states on free atoms' orbitals, made orthogonal by Löwdin's method, and our own script averages over energy, so counts and shares are approximate.", "A shell's centre is the mean energy of the middle 80% of its filled states, over all its element's atoms, and its marks are the means around their 10% and 90% points. Its count includes its share of the bonds, so a formally empty shell has one too.", "Energies are from the Fermi level, and states are counted down to −12 eV. A shell may have gaps between its marks, so its centre is a mean and needn't be a level. Weight in a distant band can pull a mark far out, and the centre too.", "Densities of states are of both spins, and are converged to about 5%, except beside narrow peaks and in dips. Those at the Fermi level are averaged over about 0.1 eV, so beside a steep edge they take in its tail.", "The empty d shell of Ca is projected on for the shares, and not for the counts.", "The d shell of Ca is wide enough to take in part of the neighbours' states, so its weight at the Fermi level can be too high.", "These states are calculated without spin–orbit coupling, which would split Ir 5d."], "caution": "Some of these results are doubtful; see the notes after them.", "structure": {"cell": {"a": 7.177, "b": 4.171, "c": 8.297}, "sites": [["Ca", "4c", 0.0285, 0.25, 0.1729], ["Mg", "4c", 0.1387, 0.25, 0.5589], ["Ir", "4c", 0.2708, 0.25, 0.8699]], "relaxed_in": "r²SCAN", "starting_structure": "a calculated one from the Alexandria database"}, "values": {"filled_shells": {"Ir 5d": {"electrons_per_atom": 8.9, "centre_eV": -1.57, "lower_mark_eV": -2.4, "upper_mark_eV": -0.9}}, "states_at_the_fermi_level_per_eV_per_atom": 0.45, "mean_states_per_eV_per_atom_in_ranges_from_the_fermi_level": {"−1.5 to 0 eV": 1.16, "−0.3 to 0 eV": 0.54, "0 to 0.3 eV": 0.36, "0 to 1.5 eV": 0.35}, "shares_at_the_fermi_level_percent": {"Ir 5d": 34, "Ca 3d": 18, "the rest": 48}, "states_at_the_fermi_level_per_eV_per_atom_of_its_element": {"Ca 3d": 0.25, "Ir 5d": 0.46}}, "ground_state": {"method": "r²SCAN", "program": "our DFT code", "energy_above_hull_meV_per_atom": 63, "magnetic_order": "none"}, "notes_on_the_results": {"notes": ["Within 1.5 eV of the Fermi level the density of states, per eV and atom and averaged over about 0.1 eV, is highest (2.83) at −1.15 eV. It stays above half of that from −2.12 to −0.98 eV, which reaches beyond those 1.5 eV. Within 1.5 eV of the Fermi level it is lowest (0.23) at +0.60 eV.", "The rest of the states lies in shells that aren't named, such as most elements' outer s, or in no orbital, as between the atoms. At the Fermi level it is so large that the named shells are a poor description. Most metals' empty p shells aren't projected on, so their neighbours' counts and shares take in part of that weight."]}, "run_times": {"this_property": ["Our DFT code, r²SCAN single point with density of states, 2 runs (12 atoms, 225 k-points, 1,152-point k-mesh for the density of states): 21 to 31 s each on 16 vCPUs (AMD EPYC).", "Of these, the runs added for the analysis of the shells (methods run: r²SCAN) used 8.3 vCPU-minutes.", "Of these, the runs added for the analysis of the Fermi level (methods run: r²SCAN) used 5.6 vCPU-minutes.", "A calculation may also rest on runs that weren't added for it."]}}